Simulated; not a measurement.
{"formula": "Hf2Cu", "space_group": "I4/mmm", "property": "relaxed structure and ground state", "method": {"name": "r²SCAN-L", "program": "VASP 6.6.1", "in_general": "The crystal is relaxed with density functional theory in VASP, a plane-wave PAW code, using r²SCAN-L, a meta-GGA functional that takes the density's Laplacian in place of the orbitals' kinetic energy, with spin. DFT starts from a learned potential's guess (PET-MAD or PET-OMat) where that lies near the starting structure, and from the starting structure too where the guess goes far. A few collinear magnetic orders are tried wherever a moment survives, and the relaxation keeps the starting symmetry unless such an order lowers it. All this is at 0 K, for perfectly ordered crystals, without zero-point energy, spin–orbit coupling, a Hubbard U or long-range dispersion forces. VASP gives the energies, forces and stresses, and our own optimiser moves the atoms and the cell, with the stress corrected for the finite cutoff. With moments it converges badly in VASP at these settings. In our tests on 16 small magnets a tenth of its runs failed, and only four crystals had a result after four or more hours on 16 CPUs. Four elements that it doesn't take here converged in it to energies that seem too low by over 0.1 eV per atom, and a compound could do the same.", "caveats": ["In our tests this functional took one or more elements, which it isn't run on, to energies that seem too low by over 0.1 eV per atom. A compound could do the same."]}, "structure": {"cell": {"a": 3.169, "c": 11.165}, "sites": [["Hf", "4e", 0, 0, 0.3436], ["Cu", "2a", 0, 0, 0]], "relaxed_in": "r²SCAN-L", "starting_structure": "a measured one from the Crystallography Open Database", "before_relaxation": {"space_group": "I4/mmm", "cell": {"a": 3.17, "c": 11.133}, "sites": [["Hf", "4e", 0, 0, 0.34], ["Cu", "2a", 0, 0, 0]]}}, "values": {"volume_Å3_per_atom": 18.69, "density_g_per_cm3": 12.45, "formation_energy_eV_per_atom": -0.143, "band_gap_eV": 0.0, "magnetic_order": "none"}, "measured": ["Measured at an unlisted temperature: a = 3.170 Å and c = 11.133 Å (Transactions of the Metallurgical Society of AIME 224, 195, 1962; COD 1524980). The relaxed volume is 0.2% larger. In the measured cell, the relaxed fractional coordinates put every atom within 0.04 Å of its measured place."], "notes_on_the_results": {"notes": ["Relaxed Hf₂Cu: space group I4/mmm, 3 atoms in the primitive cell, 18.69 Å³ per atom, 12.45 g/cm³", "Neighbours: Hf has 4 Cu at 2.84 Å and 9 Hf (4 at 3.06, 4 at 3.17 and 1 at 3.49 Å). Cu has 8 Hf at 2.84 Å and 4 Cu at 3.17 Å [distorted cuboctahedron].", "Formation energy: −0.143 eV per atom, from hcp Hf (space group P6_3/mmc) and fcc Cu (space group Fm-3m).", "Magnetism: no moments. No lower state came from starting with parallel spins.", "Band gap (r²SCAN-L): none, so it is a metal. The density of states at the Fermi level, averaged over about 0.1 eV, is 0.48 per eV per atom."]}, "run_times": {"this_calculation": ["VASP, r²SCAN-L single point, 3 runs (3 atoms, light settings): from 65 s (400 k-points) to 94 s (100 k-points, spin-polarised) on 4 vCPUs (AMD EPYC), summing to 3.9 min.", "The learned potential PET-OMat, finite-difference Hessian to precondition DFT's relaxation, 2 runs (3 atoms): 8 to 12 s each on 4 vCPUs.", "VASP, r²SCAN-L relaxation (3 atoms, 400 k-points, 3 steps): 3.1 min on 4 vCPUs (AMD EPYC).", "VASP, r²SCAN-L relaxation (3 atoms, 1,944 k-points, 4 steps): 3.3 min on 16 vCPUs (AMD EPYC).", "VASP, r²SCAN-L single point with band energies (3 atoms, 800 k-points, bands at 184 k-points): 2.8 min on 4 vCPUs (AMD EPYC).", "Together these used 94 vCPU-minutes."]}}